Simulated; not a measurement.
{"formula": "Ga2Se3", "space_group": "Cc", "property": "electric field gradients and quadrupole couplings", "method": {"name": "r²SCAN", "program": "our DFT code", "known_error": "In our tests on 74 crystals, 83 quadrupole couplings of various elements lay typically 10% from the measured ones, and within 25% four times in five, though small ones can be far off."}, "notes": ["The gradients are for atoms at rest. Vzz is the tensor's principal value of largest size. A coupling is the size of eQVzz/h, for the isotope's tabulated quadrupole moment Q (Stone, IAEA, INDC(NDS)-0833, 2021). A site's number counts its element's sites in the structure's order.", "The remaining notes are on the crystal's structure and ground state.", "The gap in r²SCAN is typically 20 to 30% too narrow, by our tests."], "caution": "The crystal's structure or ground state is in some doubt; see the notes after the results.", "structure": {"cell": {"a": 6.727, "b": 11.827, "c": 6.695, "beta": 108.64}, "sites": [["Ga", "4a", 0, 0.0852, 0], ["Ga", "4a", 0.0321, 0.2512, 0.5035], ["Se", "4a", 0.1341, 0.4146, 0.3634], ["Se", "4a", 0.145, 0.2566, 0.8899], ["Se", "4a", 0.1619, 0.0781, 0.3851]], "relaxed_in": "r²SCAN", "starting_structure": "a measured one from the Crystallography Open Database"}, "values": {"sites": {"Ga1": {"Vzz_1e21_V_per_m2": -5.46, "asymmetry": 0.22, "Vzz_axis": "towards a neighbouring Se", "isotope": "69Ga", "quadrupole_coupling_size_MHz": 22.6, "highest_NQR_line_MHz": 11.4}, "Ga2": {"Vzz_1e21_V_per_m2": -4.98, "asymmetry": 0.32, "Vzz_axis": "towards a neighbouring Se", "isotope": "69Ga", "quadrupole_coupling_size_MHz": 20.6, "highest_NQR_line_MHz": 10.5}, "Se1": {"Vzz_1e21_V_per_m2": -33.6, "asymmetry": 0.45}, "Se2": {"Vzz_1e21_V_per_m2": -20.4, "asymmetry": 0.05}, "Se3": {"Vzz_1e21_V_per_m2": -18.8, "asymmetry": 0.05}}}, "ground_state": {"method": "r²SCAN", "program": "our DFT code", "energy_above_hull_meV_per_atom": 0, "magnetic_order": "none"}, "notes_on_the_results": {"notes": ["By Löwdin's projections, Ga1's p orbital along the axis of Vzz holds 0.60 electrons, and the two across it 0.55 each on average; Ga2's p orbital along the axis of Vzz holds 0.59 electrons, and the two across it 0.56 each on average. These counts move charge from anions to cations, so they compare only between sites with like neighbours, and to about 0.03 electron. So small an imbalance says little about the gradient.", "The remaining notes are on the crystal's structure and ground state.", "Only estimates put some other structures of this formula higher, so one may still be lower. They rest partly on a stored DFT result in VASP's r²SCAN, shifted by a fit to the scale of our DFT code's r²SCAN, and partly on a structure that a learned potential relaxed, and DFT didn't."]}, "run_times": {"this_property": ["Our DFT code, r²SCAN single point with electric field gradients (10 atoms, 180 k-points): 36 s on 4 vCPUs (Intel Xeon).", "Our DFT code, r²SCAN single point (10 atoms, 180 k-points): 45 s on 4 vCPUs (Intel Xeon).", "Together these used 5.4 vCPU-minutes."]}}